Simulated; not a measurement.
{"material": "amorphous Si₅₉B₄₁ oxide", "nominal_atomic_percent": {"B": 14.67, "O": 64.22, "Si": 21.11}, "how_its_cells_were_made": "The learned potential PET-MAD-S 1.6 cooled 6 melts of about 100 atoms (starting temperature 4300 to 4500 K) at 120 K/ps, with its pressure corrected to DFT's, to 45% of their starting temperature, and then to 300 K in a few ps. VASP, in r²SCAN+rVV10 without spin, then relaxed each glass's atoms and volume at 0 K. Springs kept the hot anions from pairing. So fast a quench leaves more disorder than a real glass has, and the composition may really crystallise or unmix.", "cell": "Number 2 of 6. One cell's values scatter about the glass's.", "atoms_in_the_cell": {"B": 14, "O": 63, "Si": 21}, "structure": {"method": "A learned potential's quench, last relaxed in r²SCAN+rVV10 by our DFT code.", "cubic_cell_side_angstrom": 11.011, "positions_angstrom": {"B": [[9.94, 5.19, 4.82], [1.08, 3.97, 4.51], [2.09, 5.57, 8.68], [3.48, 5.34, 2.32], [8.32, 7.99, 7.38], [5.27, 9.38, 8.94], [4.54, 3.23, 1.27], [4.74, 8.91, 6.52], [7.09, 0.6, 1.42], [6.99, 10.36, 3.62], [0.03, 3.54, 2.34], [9.35, 1.57, 2.17], [4.54, 5.7, 9.24], [5.65, 3.67, 4.78]], "O": [[10.58, 10.57, 5.12], [8.17, 4.61, 7.7], [3.92, 10.4, 0.99], [2.1, 9.86, 4.81], [0.28, 5.06, 4.71], [0.3, 8.03, 4.98], [4.37, 10.34, 9.32], [0.7, 9.59, 0.81], [9.92, 2.8, 2.1], [3.92, 0.18, 3.54], [2.67, 8.67, 10.39], [10.76, 1.0, 0.12], [9.37, 6.38, 4.49], [0.89, 3.23, 3.38], [5.0, 7.87, 5.67], [10.92, 7.06, 2.51], [1.53, 4.45, 9.34], [4.5, 5.91, 3.02], [3.58, 4.14, 1.67], [0.21, 4.63, 1.54], [2.31, 6.02, 2.35], [9.34, 8.88, 7.53], [1.9, 0.79, 1.85], [6.55, 10.83, 2.41], [8.74, 10.4, 10.44], [5.09, 8.65, 7.82], [8.04, 7.09, 8.38], [1.11, 6.06, 7.83], [7.16, 0.24, 8.51], [6.71, 5.77, 1.59], [10.49, 11.0, 8.66], [10.6, 3.75, 7.48], [4.46, 3.01, 4.61], [6.54, 0.45, 0.16], [0.13, 8.55, 9.47], [6.31, 4.12, 3.66], [8.81, 1.9, 9.52], [2.05, 3.71, 5.42], [5.02, 5.96, 10.5], [9.39, 8.93, 3.46], [0.97, 6.88, 0.24], [5.34, 5.06, 8.33], [4.35, 10.14, 6.08], [7.51, 5.15, 10.21], [6.14, 3.94, 6.03], [9.18, 4.14, 5.29], [9.95, 5.48, 9.35], [2.1, 0.21, 10.34], [2.86, 1.21, 5.7], [6.39, 9.17, 9.72], [6.75, 6.67, 4.09], [8.11, 1.47, 1.61], [4.36, 1.92, 1.58], [8.47, 2.14, 6.94], [3.95, 3.12, 7.18], [5.64, 3.62, 0.53], [6.42, 9.24, 4.1], [3.3, 6.1, 8.87], [8.02, 10.97, 4.31], [10.0, 0.49, 2.73], [7.6, 8.04, 6.21], [0.87, 9.46, 7.12], [6.33, 2.66, 8.38]], "Si": [[9.52, 10.5, 3.92], [10.25, 7.6, 3.85], [3.34, 10.84, 5.01], [7.67, 1.77, 8.32], [8.38, 5.62, 8.95], [3.32, 10.16, 10.51], [9.11, 3.63, 6.82], [6.49, 7.93, 5.04], [7.18, 10.55, 10.0], [0.86, 6.1, 1.65], [3.31, 2.75, 5.74], [1.06, 0.17, 0.6], [3.53, 0.6, 2.02], [6.24, 5.11, 0.19], [0.17, 4.86, 8.51], [9.72, 0.61, 9.94], [10.69, 9.45, 8.22], [6.1, 5.62, 3.08], [0.72, 9.49, 5.53], [1.1, 8.4, 10.75], [5.45, 3.69, 7.49]]}}, "density": {"method": "The volume that VASP's r²SCAN+rVV10 gave after the learned potential's quench.", "known_error": "It was 4% from the measured density (root mean square) in 45 oxide glasses and dense films.", "g_per_cm3": 2.18}, "thermal_conductivity": {"method": "Calculated by the harmonic theory of Allen and Feldman, in r²SCAN+rVV10 without spin, by our plane-wave PAW DFT code. That relaxed the cell's atoms again at its volume, to 0.003 eV/Å, and found its force constants by perturbation theory, at 500 eV and Γ. They were interpolated to 4×4×4 wavevectors, with the long-ranged forces of the Born charges. A mode's diffusivity sums its couplings to the others by the heat flux, and we gave that sum's delta function a Gaussian's standard deviation of 1.8 meV, which is four spacings of the lower half of the modes. The modes have Bose–Einstein statistics, and the structure is frozen at every temperature. Anharmonicity, the long free paths of sound waves, any electrons' heat and a film's interfaces are left out.", "known_error": "It usually reads low, and it failed its check on films. For about 55 bulk oxide glasses at room temperature, it gave a median 0.8 of the measured value, and 0.65 to 1.1 for eight in ten. About a quarter of those were measured as diffusivities, which we multiplied by our own heat capacities. For 19 oxide and nitride films the median was 0.8 too, but that range was 0.5 to 1.6, and it predicted the changes between one laboratory's films no better than assuming none. In–Zn and In–Ga–Zn oxides read 0.45 to 0.75, and no oxide of Hf or Zr could be checked. Other temperatures are nearly unchecked, and the cold values can be much lower still, as Si₃N₄'s was at 100 K.", "at_300_k_w_per_m_k": 0.72, "along_x_y_and_z_at_300_k_w_per_m_k": [0.762, 0.646, 0.754], "by_temperature_w_per_m_k": {"100 K": 0.355, "150 K": 0.484, "200 K": 0.582, "250 K": 0.658, "300 K": 0.72, "400 K": 0.813, "500 K": 0.877, "600 K": 0.921}}, "dielectric_response": {"method": "Perturbation theory in r²SCAN+rVV10 by our DFT code, on a shifted 2×2×2 mesh, with the ions' part from the harmonic modes at Γ. One soft mode can dominate that part in a cell.", "known_error": "These weren't themselves checked against measurements. In 356 oxide cells both constants were a median 2% above those of a method in VASP, whose static constant erred by about 25% against measured oxides. That one was 1.6 to 1.8 times too high for five of nine films with much La or Zr, and only 0.4 to 0.6 of the four highest measured constants, those of Nb₂O₅, SrTa₂O₆, LaLuO₃ and a bismuth borate.", "electronic_dielectric_constant": 2.19, "static_dielectric_constant": 3.67, "mean_born_charges_e": {"B": 2.25, "O": -1.56, "Si": 3.17}}, "run_times": ["r²SCAN+rVV10 relaxation, perturbation theory with a field and Allen–Feldman sums in our DFT code (98 atoms): 328 s on 16 vCPUs (AMD EPYC)."]}